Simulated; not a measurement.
{"formula": "MnNiCu2", "space_group": "I-4m2", "property": "relaxed structure and formation energy", "method": {"name": "r²SCAN", "program": "dft", "known_error": "On magnetic metals in our tests, it missed measured formation enthalpies by 0.08 eV per atom and volumes by 2% on average. Its competing phases and elements may have used any of our builds. Put on one zero, their energies agreed within 0.13 meV per atom in nine of ten, but about one magnetic run in fifty ended in another state."}, "notes": ["A learned potential took the relaxation's first steps, and DFT finished it. No distortion of lower symmetry was looked for, except any that an order of spins or orbitals brings, so the crystal may be unstable against one.", "The hull is built from a list of measured and predicted phases of these elements, in the same method. Most of those were relaxed by a learned potential and then loosely by DFT, which in a few left the potential's cell as it was.", "In our tests the cohesive energies of 22 transition metals missed by 0.4 eV per atom on average, and a compound carries its elements' errors in proportion.", "The states at the Fermi level are averaged over about 0.1 eV.", "A label such as Cu1 counts that element's sites, in the structure's order.", "The formation energy is relative to antiferromagnetic δ-Mn (lower in r²SCAN than its usual form), ferromagnetic fcc Ni and fcc Cu.", "Our list of phases has no other structure of this formula, so none was compared.", "r²SCAN can give a metal moments that are too large, or that the real one lacks, and can choose the wrong order."], "caution": "Some of these results are doubtful; see the notes after them.", "values": {"formation_energy_eV_per_atom": -0.081, "energy_above_hull_meV_per_atom": 65, "cohesive_energy_eV_per_atom": 4.0, "band_gap_eV": 0.0, "states_at_fermi_level_per_eV_per_atom": 0.36, "unenhanced_sommerfeld_coefficient_mJ_per_K2_per_mol_of_atoms": 0.85, "density_g_per_cm3": 8.47, "volume_Å3_per_atom": 11.8, "magnetic_order": "ferromagnetic", "kind_of_order_is_decided_in_this_method": false, "net_moment_μB_per_formula_unit": 4.36, "dimensions_of_bonding": 3, "is_polar": false, "nearest_neighbours_Å": {"Mn–Cu": 2.55, "Mn–Ni": 2.55, "Ni–Cu": 2.55}, "neighbours": {"Mn": "4 Ni at 2.55 Å and 8 Cu (4 at 2.55 and 4 at 2.57 Å) [cuboctahedron]", "Ni": "4 Mn at 2.55 Å and 8 Cu (4 at 2.55 and 4 at 2.57 Å) [cuboctahedron]", "Cu1": "4 Ni at 2.55 Å, 4 Cu at 2.55 Å and 4 Mn at 2.57 Å [cuboctahedron]", "Cu2": "4 Mn at 2.55 Å, 4 Cu at 2.55 Å and 4 Ni at 2.57 Å [cuboctahedron]"}, "shortest_distances_of_other_pairs_Å": {"Mn–Mn": 3.63, "Ni–Ni": 3.63}, "lowest_mixture_of_other_formulas": [{"formula": "MnNi", "space_group": "Pm-3m", "share_of_atoms": 0.5, "formation_energy_eV_per_atom": -0.292, "structure_is_from": "the Materials Project"}, {"formula": "Cu", "share_of_atoms": 0.5}], "energy_above_that_mixture_meV_per_atom": 65}, "structure": {"cell": {"a": 3.632, "c": 7.152}, "sites": [["Mn", "2a", 0, 0, 0], ["Ni", "2c", 0, 0.5, 0.25], ["Cu", "2b", 0, 0, 0.5], ["Cu", "2d", 0, 0.5, 0.75]], "relaxed_in": "r²SCAN", "before_relaxation": {"source": "a calculated one from the Alexandria database", "space_group": "I-4m2", "cell": {"a": 3.647, "c": 7.235}, "sites": [["Mn", "2a", 0, 0, 0], ["Ni", "2c", 0, 0.5, 0.25], ["Cu", "2b", 0, 0, 0.5], ["Cu", "2d", 0, 0.5, 0.75]]}}, "notes_on_the_results": {"notes": ["The magnetic order is undecided, since the lowest states are too close to rank with confidence."]}, "run_times": {"relaxation_and_ground_state": ["The learned potential PET-OMat, first guess at the structure, which DFT may not use (4 atoms): 11 s on 4 vCPUs (AMD EPYC).", "r²SCAN single point, 7 runs (spin-polarised): from 7 s (4 atoms, 200 k-points) to 55 s (16 atoms, 243 k-points, light settings) on 4 vCPUs, summing to 2.8 min.", "r²SCAN single point, 5 runs (spin-polarised): from 13 s (8 atoms, 512 k-points, light settings) to 27 s (16 atoms, 256 k-points, light settings) on 16 vCPUs (AMD EPYC), summing to 1.7 min.", "r²SCAN relaxation (4 atoms, 800 k-points, spin-polarised, 6 steps): 21 s on 4 vCPUs (AMD EPYC).", "r²SCAN relaxation, 2 runs (spin-polarised): 22 s (4 atoms, 4,500 k-points, 7 steps) and 36 s (8 atoms, 2,250 k-points, 6 steps) on 16 vCPUs (AMD EPYC).", "r²SCAN single point with band energies (4 atoms, 4,500 k-points, bands at 392 k-points, spin-polarised): 18 s on 16 vCPUs (AMD EPYC).", "Together these used 60 vCPU-minutes."]}}